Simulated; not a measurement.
{"formula": "C4H12Br4CuN2", "space_group": "C2/c", "property": "refractive index and optical absorption", "method": {"name": "r²SCAN+rVV10 by independent particles, moved to HSE06's gap, without excitons, local fields, phonons or spin–orbit coupling", "program": "dft", "known_error": "We have no test on magnets, and in our tests on 54 other crystals with direct gaps over 1.2 eV, it missed the refractive index measured below the gap by 3% on average."}, "notes": ["The onsets share the error of HSE06's gap. In our tests on 44 magnetic insulators of 3d metals, HSE06 missed the measured gap, mostly an edge of absorption, by 0.7 eV on average, and was usually too wide.", "Coordinates of k are in the reciprocal axes of the conventional cell.", "The remaining notes are on the crystal's structure and ground state.", "r²SCAN binds monovalent Cu in halides too weakly against divalent Cu and the metal, by 0.3 to 0.5 eV for each Cu atom in our tests against measurement. So it makes the real CuCl, CuBr and CuI unstable, and halides with less Cu too stable.", "Without a U, the gap in r²SCAN+rVV10 of a compound with moments on an open d shell can be several times too narrow.", "r²SCAN+rVV10 can choose the wrong magnetic order, or give one to a crystal that really has none."], "caution": "Some of these results are doubtful; see the notes after them.", "values": {"refractive_index_at_long_wavelengths": 1.79, "electronic_permittivity": 3.21, "refractive_index_at_589_nm": 2.13, "refractive_index_at_589_nm_by_polarisation": {"along b": 1.92, "along a": 2.13, "perpendicular to the ab plane": 2.33}, "birefringence_at_long_wavelengths": 0.125, "birefringence_at_589_nm": 0.415, "abbe_number": null, "onset_of_direct_absorption_at_1_per_μm_eV": 2.11, "onset_above_band_gap_eV": 0.01, "onset_of_direct_absorption_at_10_per_μm_eV": 2.38, "direct_absorption_at_589_nm_per_μm": 0.99, "efficiency_of_an_ideal_solar_cell_0.5_μm_thick_by_direct_absorption_percent": 18.1}, "structure": {"cell": {"a": 15.113, "b": 5.719, "c": 13.257, "beta": 94.15}, "sites": [["N", "8f", 0.3278, 0.1407, 0.0468], ["H", "8f", 0.1063, 0.2088, 0.0716], ["H", "8f", 0.1285, 0.4966, -0.0563], ["H", "8f", 0.1485, 0.2288, 0.9039], ["H", "8f", 0.2409, 0.0089, 0.151], ["H", "8f", 0.217, 0.0788, 0.5235], ["H", "8f", 0.1908, 0.5876, 0.61], ["Cu", "4e", 0, -0.0772, 0.25], ["C", "8f", 0.2374, 0.0671, 0.0727], ["C", "8f", 0.173, 0.268, 0.0589], ["Br", "8f", 0.0427, 0.2543, 0.6001], ["Br", "8f", 0.1341, 0.12, 0.313]], "relaxed_in": "r²SCAN+rVV10", "starting_structure": "a measured one from the Crystallography Open Database"}, "ground_state": {"method": "r²SCAN+rVV10", "program": "dft", "energy_above_hull_meV_per_atom": 109, "magnetic_order": "antiferromagnetic"}, "notes_on_the_results": {"notes": ["Every transition is moved up by 1.37 eV, which makes the least direct gap 2.10 eV, as in HSE06. That is also its band gap, to within 0.02 eV.", "The transition across r²SCAN+rVV10's least direct gap, at the zone-boundary point k = (1, 0, 0), is forbidden or nearly so: its Kane energy 2|p|²/m is under 0.01 eV. No transition at that point up to 3.0 eV higher has a mean Kane energy of 1 eV.", "The polarisations' onsets lie close together: their spread, from where one reaches 1 per μm to where all do, is 0.03 eV.", "Up to 9 eV, the mean ε₂, smoothed by 0.1 eV, has peaks of 1.6 at 2.5 eV, 0.82 at 4.0 eV, 1.8 at 4.7 eV and 1.0 at 5.6 eV.", "Light of 589 nm lies above the direct gap, so the index there is the real part of a complex one, which we haven't tested and which can change fast with the wavelength. The mean index doesn't rise from 656 nm to 486, where it is 1.92 and 1.62, so it has no Abbe number.", "Sunlight (AM1.5G) offers 12.6 mA/cm² above the band gap of 2.09 eV, of which a film 500 nm thick on a mirror, with no reflection at its front, absorbs 11.0. With only the radiative loss of a perfect absorber with that gap, a film's efficiency would be 18.1%. That is as uncertain as the absorption near the edge.", "The shift exceeds the gap that it corrects, so the strength of the absorption near the edge is uncertain. Where that absorption is strong, the index is uncertain too, even at long wavelengths. In a magnet one shift for all transitions is crude, and those within an ion's own shell, which colour many such crystals, are missing. Local fields, which are strong in a molecule or a molecular ion, would lower the index most along its bonds, and can halve the birefringence.", "The remaining notes are on the crystal's structure and ground state.", "The crystal's relaxation moved far from the starting structure.", "Its volume ends 18% smaller and its cell's a ends 41% longer than in the measured structure from which it began. The calculation leaves out thermal and zero-point expansion."]}, "run_times": {"this_property": ["HSE06 single point with band energies (46 atoms, 15 k-points, bands at 8 k-points, spin-polarised): 4.6 min on 16 vCPUs (Intel Xeon).", "r²SCAN+rVV10 single point with independent-particle optics (46 atoms, 80 k-points, 40-point k-mesh for the optics, 212 bands, k·p interpolation between the k-points, spin-polarised): 2.5 min on 16 vCPUs (Intel Xeon).", "r²SCAN+rVV10 single point with independent-particle optics (46 atoms, 80 k-points, 1 k-point for the optics, 58 empty bands, spin-polarised): 3.9 min on 16 vCPUs (Intel Xeon).", "Together these used 3.0 vCPU-hours."]}}